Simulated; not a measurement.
{"property": "capture of carriers at a defect's level", "host": "α-Al₂O₃", "formula": "Al2O3", "space_group": "R-3c", "defect": "a vacancy of O next to an interstitial H", "symbol": "v_O–H_i", "level": "(0/-1)", "series": ["Capture at the levels of v_O–H_i in α-Al₂O₃", "Capture at the (0/-1) level of v_O in α-Al₂O₃, alone and with a neighbouring defect", "Capture at the (0/-1) level of H_i in α-Al₂O₃, alone and with a neighbouring defect"], "method": "Every value is calculated by DFT, and not measured, in our plane-wave PAW DFT code. Each is under its method's name: the screened hybrid HSE06; DD-r²SCAN, which is r²SCAN with a share of 1/ε∞ = 0.322 of unscreened exact exchange; the middle-range hybrid HISS; or plain r²SCAN, whose gap is too narrow. The cell has 190 sites, on r²SCAN's lattice, with one mean-value k-point and smooth cutoffs centred on 510 eV (HSE06 and HISS) and 540 eV (DD-r²SCAN and r²SCAN). Each charge's start came from a search of many sites, shapes and spins in r²SCAN and HSE06, on an earlier build. HSE06 relaxed those starts. To find two states that a downhill path joins, one charge's structure is then given the other charge and relaxed. Each method relaxed both states at those spins, and followed each along the line through the minima, with closed shells kept unpolarised. Lower electronic states were searched for at both minima's structures, and not at the other points. The points take a looser SCF tolerance than the default, which moved a test's energy by under 0.2 meV. Where the carrier leaves its orbital on the defect, the difference of the two curves is extended as a straight line. Levels have Kumagai and Oba's correction (Phys. Rev. B 89, 195205), and count from that method's own band edges. The ions beyond the cell are added, as a second vibration that a point charge displaces, to the relaxation energies, Huang–Rhys factors, light, barriers and cross-sections. Cross-sections follow Alkauskas, Yan and Van de Walle (Phys. Rev. B 90, 075202), on each method's anharmonic curves. All take HSE06's electron–phonon coupling with the bands within 26 meV of the edge, uncorrected for the cell's charge, and a point charge's Sommerfeld factor at HSE06's harmonic mean mass. That analysis is by our own code. There is no spin–orbit coupling, dispersion term, vibrational entropy or narrowing of the gap by vibrations.", "lab_check": {"result": "This kind missed most of the marks that were set before it was compared with measurements. Only its levels passed. The figures are HSE06's, mostly for Si, Ge and GaN, and no gate oxide or silicon nitride was checked.", "levels": "Passed in HSE06 and DD-r²SCAN, and missed in the other two. 55 of 57 were found, and missed by 0.13 eV on average (10% of the gap), and by up to 0.67. DD-r²SCAN's missed by 0.13, HISS's by 0.18 and r²SCAN's by 0.28. Differences within a host missed by 0.14 eV, which is 90% of their mean size, though those over 0.2 eV had the right sign in 93% of pairs. The only three in oxides (Ga₂O₃ and ZnO) were all about 0.4 eV too shallow (34 to 71% of their depth). HSE06's gaps of GaN and AlN are 8% too narrow, and the other hybrids' 5 to 16% too wide. Oxides' gaps may be further off.", "relaxation_energies": "Missed. 20 were too large by 0.17 eV on average (53% of the measured mean), as an offset and not a factor, and the other hybrids' were larger still. In GaN about 0.07 eV of that comes from how the measured ones are defined. Changes within a host were good to 28%, and those over 0.1 eV had the right sign in 96% of pairs. Ten phonon energies were 37% too low, largely as they leave out the ions beyond the cell.", "light": "Missed. All 16 energies were too low, by 0.45 eV on average (17%; DD-r²SCAN's missed by 12% and HISS's by 11%) and by up to 1.3 in ZnO, though changes over 0.2 eV within a host all had the right sign. Ten widths in GaN were within 11% on average, but their order was unreliable.", "cross_sections": "Missed badly. 30 of 44 got a value. The 16 that release under three times their relaxation energy were off by a median factor of 10, and by up to 10⁵. The other 14 were off by a median factor of about 6,000, and by up to 10¹⁰ or more, nearly all too low, as were all 7 at attractive centres.", "barriers": "Missed. The cross-sections' own had a value for only 11, which missed by 0.02 eV on average, or as much as their size. Of the 16 classical barriers on the curves, 8 were under 0.1 eV, and the rest were 0.12 to 2.3 eV. So a high barrier or a small cross-section here doesn't show that the real capture is slow."}, "known_error": "A random sample, of 69 levels of 25 defects, was repeated in HSE06 in a cell about twice as large, at one k-point. In gaps over 2 eV the levels moved by 0.3% of the gap on average, the relaxation energies by 1.5% of their mean and the barriers by 5% of theirs. In narrower gaps those were 1.3%, 7% and 27%, the last mostly in a few cases. Cross-sections typically moved under twofold, but at worst by over 10⁵ (in Ge). By the later, fuller set of those repeats, about one in nine distances between the minima, and one in seven Huang–Rhys factors, moved by 10% or more. Searching 26 crossings in all coordinates changed their barriers by about 20% of their mean, and lowered 5 by over 0.1 eV. In a small cell, VASP's HSE06 repeated 172 sums of the two relaxation energies to 0.3% of their mean in the wider gaps, and to 0.5% in the narrower. In one more it ended in another electronic state, and was 55% higher. A barrier that rests on an extended curve is rough. Searching 61 defects again, with three times the random moves, found a lower state at 7 of their 183 stable charges (4%).", "definitions": "Q is the mass-weighted distance along the straight line from the higher charge's minimum (x = 0) to the lower's (x = 1). A charge's relaxation energy is its energy at the other's structure above its own minimum. Its phonon energy is from the cell's curvature along Q about that minimum, and its Huang–Rhys factor counts the phonons in its relaxation. A barrier on the curves is the least classical energy at which the two states meet, with the carrier at its band's edge. Tunnelling or a crossing off the line can make a real activation energy far lower, and a repulsive centre's field adds to it. Marcus's is (released − λ)²/4λ, for the mean relaxation energy λ, where the two are within twofold. A capture is inverted if it releases more than the final charge's relaxation energy. Light's energies are vertical ones, between the level and that band's edge. They're given where they lie in the gap and both charges keep the carrier on the defect, and don't show that it glows. A width is at half height, for a Gaussian. It takes one vibration along the line for all those in the cell, and so is narrower than they would give wherever soft and stiff ones both take part. A cross-section is for direct capture by many phonons alone, into one final structure, and is the coefficient over √(3kT/m), with the density-of-states mass. It leaves out capture through excited or hydrogen-like states, other vibrations, Auger capture and light, so a real one can be far larger. The carrier is taken to be in its band, though many oxides trap holes by themselves. A host's atom between the sites, with an empty site beside it, has sometimes just swung aside by about 1 Å, with its bonds whole. A small v is a vacancy.", "notes_with_values_in_HSE06_unless_they_name_another_method": ["Some of these results are doubtful; see the notes after them."], "band_gap_eV": {"HSE06": 8.11, "DD-r²SCAN": 10.15, "HISS": 9.45, "r²SCAN": 7.15}, "level_above_valence_band_eV": {"HSE06": 6.93, "DD-r²SCAN": 8.26, "HISS": 7.76, "r²SCAN": 6.22}, "distance_between_the_minima_u½Å": {"HSE06": 4.29, "DD-r²SCAN": 4.35, "HISS": 4.39, "r²SCAN": 4.3}, "longest_move_of_an_atom_Å": {"HSE06": 1.22, "DD-r²SCAN": 1.19, "HISS": 1.2, "r²SCAN": 1.22}, "part_of_each_relaxation_energy_from_ions_beyond_the_cell_eV": 0.39, "states": [{"charge": 0, "net_spin_μB": 1, "structure_in_HSE06": "One H lies between the sites, with 2 Al at 1.65 to 1.81 Å. A 4-fold site of O is empty, 0.41 Å from the H.", "relaxation_energy_eV": {"HSE06": 2.46, "DD-r²SCAN": 2.6, "HISS": 2.62, "r²SCAN": 2.43}, "phonon_energy_meV": {"HSE06": 55, "DD-r²SCAN": 55, "HISS": 55, "r²SCAN": 55}, "Huang_Rhys_factor": {"HSE06": 41.0, "DD-r²SCAN": 44.0, "HISS": 44.0, "r²SCAN": 41.0}}, {"charge": -1, "net_spin_μB": 0, "structure_in_HSE06": "One H lies between the sites, with 2 Al at 1.53 to 1.80 Å. A 4-fold site of O is empty, 1.19 Å from the H.", "relaxation_energy_eV": {"HSE06": 1.76, "DD-r²SCAN": 1.86, "HISS": 1.89, "r²SCAN": 1.7}, "phonon_energy_meV": {"HSE06": 51, "DD-r²SCAN": 51, "HISS": 51, "r²SCAN": 51}, "Huang_Rhys_factor": {"HSE06": 30.0, "DD-r²SCAN": 32.0, "HISS": 33.0, "r²SCAN": 29.0}}], "electron_capture": {"reaction": "v_O–H_i(0) + e⁻ → v_O–H_i(-1)", "centre": "neutral", "energy_released_eV": {"HSE06": 1.19, "DD-r²SCAN": 1.89, "HISS": 1.69, "r²SCAN": 0.93}, "barrier_on_the_curves_eV": {"DD-r²SCAN": 0.0, "HISS": 0.02}, "Marcus's_barrier_eV": {"HSE06": 0.1, "DD-r²SCAN": 0.01, "HISS": 0.04, "r²SCAN": 0.16}, "absorbed_light_that_frees_the_carrier_eV": {"HSE06": 3.65, "DD-r²SCAN": 4.49, "HISS": 4.31, "r²SCAN": 3.35}, "doubts_on_the_cross_section": "With the coupling at v_O–H_i(0) instead, HSE06 gives 2.5e-17 cm². A value over 1.1e-13 cm² passes what s-wave scattering allows at 300 K, so it only shows that the capture is very fast.", "direct_multiphonon_cross_section_at_300_K_cm²": {"HSE06": 8e-16, "DD-r²SCAN": 2.2e-13, "HISS": 1.9e-13, "r²SCAN": 2.4e-19}, "its_range_among_the_hybrids_in_decades": 2.4, "in_HSE06": {"coupling_eV_per_u½Å": 0.09, "coupling_taken_at": "v_O–H_i(-1)", "Sommerfeld_factor_at_300_K": 1.0, "coefficient_at_300_K_cm³_per_s": 1.5e-08, "cross_section_cm²": {"150 K": 1.9e-17, "450 K": 2.9e-15}, "its_activation_energy_near_300_K_eV": 0.1}}, "hole_capture": {"reaction": "v_O–H_i(-1) + h⁺ → v_O–H_i(0)", "centre": "attractive", "energy_released_eV": {"HSE06": 6.93, "DD-r²SCAN": 8.26, "HISS": 7.76, "r²SCAN": 6.22}, "barrier_rests_on_an_extended_curve_in": "HSE06", "barrier_on_the_curves_eV": {"HSE06": "over 2.5", "DD-r²SCAN": "over 2.5", "HISS": "over 2.5", "r²SCAN": "over 2.5"}, "Marcus's_barrier_eV": {"HSE06": "over 2.5", "DD-r²SCAN": "over 2.5", "HISS": "over 2.5", "r²SCAN": 2.09}, "emitted_light_eV": {"HSE06": 4.46, "DD-r²SCAN": 5.66, "HISS": 5.13, "r²SCAN": 3.8}, "its_width_at_0_K_eV": {"HSE06": 0.69, "DD-r²SCAN": 0.71, "HISS": 0.71, "r²SCAN": 0.69}, "absorbed_light_that_frees_the_carrier_eV": {"DD-r²SCAN": 10.12}, "doubts_on_the_cross_section": "An attractive centre often captures much faster through its hydrogen-like states.", "direct_multiphonon_cross_section_at_300_K_cm²": {"HSE06": "under 1e-24", "DD-r²SCAN": "under 1e-24", "HISS": "under 1e-24", "r²SCAN": "under 1e-24"}, "in_HSE06": {"coupling_eV_per_u½Å": 0.011, "coupling_taken_at": "v_O–H_i(0)", "Sommerfeld_factor_at_300_K": 15.0}}, "agreement_between_methods": {"the_level_lies": {"in the gap's upper half": "HSE06, DD-r²SCAN, HISS and r²SCAN"}, "the_lower_barrier_on_the_curves_is": {"the electron's": "HSE06, DD-r²SCAN, HISS and r²SCAN"}, "the_electron's_capture_is": {"not inverted": "HSE06, HISS and r²SCAN", "inverted": "DD-r²SCAN"}, "the_hole's_capture_is": {"inverted": "HSE06, DD-r²SCAN, HISS and r²SCAN"}, "range_of_λ_among_the_hybrids_as_percent_of_its_mean": 7}, "atoms_in_HSE06": {"orbital_that_takes_the_carrier": "By Löwdin's projections at x = 0.5 and one k-point, which can make like atoms differ, it has 22% on Al3 (mostly p), 17% on Al4 (mostly p), 12% on Al1 (mostly s), 10% on Al2 (mostly p), 7% on H1 (mostly s) and 6% on O3 (mostly p), and 1% on the half of the atoms that is furthest from the defect.", "bonds_and_near_distances_that_change_most_Å_from_0_to_-1": ["Al2–H1 1.808 → 2.927", "Al2–Al3 3.605 → 2.955", "O7–Al3 1.924 → 2.530", "Al1–Al3 3.436 → 2.945", "Al3–H1 2.261 → 1.798", "Al4–Al2 2.769 → 2.547", "O5–Al3 1.970 → 2.135", "Al1–H1 1.649 → 1.532", "O7–Al5 1.993 → 1.885"], "shortest_distances_between_a_vacancy's_neighbours_Å": ["Al–Al 2.72 → 2.55 (2.79 in the perfect crystal)", "Al–Al 2.77 → 2.55 (2.65 in the perfect crystal)", "Al–Al 2.79 → 2.94 (2.79 in the perfect crystal)", "Al–Al 3.44 → 2.94 (3.22 in the perfect crystal)", "Al–Al 3.61 → 2.96 (3.50 in the perfect crystal)", "Al–Al 3.67 → 3.70 (3.50 in the perfect crystal)"], "columns": "atom | place at x = 0, in Å from the defect's middle | move to x = 1, in Å | moments at x = 0 and 1, in μB | Bader charges likewise", "nearest_atoms": ["H1 | -0.01 -0.13 0.16 | -0.82 -0.46 -0.78 | 0.09 0.00 | -0.86 -0.84", "Al1 | -0.94 -1.34 0.79 | -0.10 -0.04 -0.11 | 0.08 0.00 | 2.54 2.54", "Al2 | 1.45 0.04 1.22 | -0.02 0.13 -0.13 | 0.04 0.00 | 2.57 2.44", "Al3 | -0.89 1.55 -1.08 | 0.20 -0.34 0.38 | 0.27 0.00 | 2.03 1.33", "Al4 | 1.43 0.22 -1.55 | 0.10 -0.01 0.09 | 0.16 0.00 | 2.49 2.50", "O1 | 0.56 -1.31 2.12 | -0.05 0.06 -0.17 | 0.03 0.00 | -1.74 -1.74", "O2 | 2.15 -1.12 -0.14 | 0.06 -0.01 -0.04 | 0.01 0.00 | -1.73 -1.75", "O3 | 2.16 1.37 -0.17 | 0.20 0.10 0.03 | 0.03 0.00 | -1.74 -1.76", "O4 | -2.54 -1.14 -0.15 | -0.24 -0.09 0.07 | 0.00 0.00 | -1.72 -1.73", "O5 | -1.65 0.25 -2.36 | -0.01 0.00 0.01 | 0.03 0.00 | -1.74 -1.72", "O6 | 0.57 1.56 -2.48 | 0.01 -0.05 0.11 | 0.09 0.00 | -1.78 -1.75", "O7 | -1.64 2.78 -2.35 | -0.03 0.02 -0.05 | 0.00 0.00 | -1.73 -1.71", "Al5 | -0.89 1.52 -3.70 | -0.03 0.01 0.14 | 0.01 0.00 | 2.59 2.59"]}, "curves_in_HSE06": {"columns": "x | Q in u½Å | the cell's energy in eV above its own minimum, of v_O–H_i(0) | of v_O–H_i(-1). Brackets mark a point that the curve leaves out, as one charge's electrons are changing their state there or before it, and a dash one that wasn't obtained.", "points": ["-0.48 | -2.07 | 2.654 | (4.230)", "-0.38 | -1.63 | 1.445 | (3.007)", "-0.27 | -1.15 | 0.640 | 2.171", "-0.16 | -0.70 | 0.207 | 1.688", "0.00 | 0.00 | 0.000 | 1.364", "0.10 | 0.43 | 0.057 | 1.317", "0.20 | 0.86 | 0.196 | 1.310", "0.30 | 1.29 | 0.372 | 1.270", "0.40 | 1.72 | 0.547 | 1.142", "0.50 | 2.15 | 0.713 | 0.931", "0.60 | 2.58 | 0.886 | 0.675", "0.70 | 3.01 | 1.090 | 0.420", "0.80 | 3.43 | 1.345 | 0.203", "0.90 | 3.86 | 1.667 | 0.055", "1.00 | 4.29 | 2.069 | 0.000", "1.16 | 4.99 | 2.910 | 0.168", "1.30 | 5.60 | 3.829 | 0.617", "1.45 | 6.23 | 4.931 | 1.403", "1.61 | 6.90 | (6.234) | 2.588"]}, "host_crystal": {"primitive_cell_Å": ["-4.7596 0.0000 0.0000", "2.3798 -4.1219 0.0000", "-2.3798 1.3740 4.3321"], "supercell_matrix": [[-2, -3, -1], [0, 2, -1], [3, 0, -1]], "nearest_image_Å": 12.7, "means_over_directions_in_r²SCAN": {"optical_permittivity": 3.1, "static_permittivity": 10.1, "mean_longitudinal_optical_phonon_meV": 108}, "masses_of_one_band_and_valley_in_HSE06": {"electron": {"density_of_states": 0.38, "harmonic_mean": 0.38}, "hole": {"density_of_states": 2.1, "harmonic_mean": 0.9}}}, "notes_on_the_results": {"notes_with_values_in_HSE06_unless_they_name_another_method": ["v_O–H_i(0) is never the lowest charge (a negative U), by at least 0.05 eV: +1 and -1 are equal at 6.97 eV from the valence band's edge.", "In HSE06, DD-r²SCAN, HISS and r²SCAN an atom moves by over 0.6 Å, so one straight vibration describes the change only roughly."]}, "run_times": ["HSE06 relaxation and search for lower electronic states in our DFT code, 3 runs (190 atoms): 19 to 39 s each on one H100.", "HSE06 in our DFT code: both charges' relaxations, the points of both curves, and the searches for lower electronic states (190 atoms): 191 s on one H100.", "HSE06 relaxation of the perfect supercell, and band edges in the primitive cell, in our DFT code (190 atoms): 22 s on one H200.", "HSE06 electron–phonon couplings with the band edges in our DFT code (190 atoms): 115 s on one H100.", "DD-r²SCAN in our DFT code: both charges' relaxations, the points of both curves, and the searches for lower electronic states (190 atoms): 352 s on one H100.", "DD-r²SCAN relaxation of the perfect supercell, and band edges in the primitive cell, in our DFT code (190 atoms): 14 s on one H200.", "HISS in our DFT code: both charges' relaxations, the points of both curves, and the searches for lower electronic states (190 atoms): 424 s on one H100.", "HISS relaxation of the perfect supercell, and band edges in the primitive cell, in our DFT code (190 atoms): 28 s on one H200.", "r²SCAN in our DFT code: both charges' relaxations, the points of both curves, and the searches for lower electronic states (190 atoms): 953 s on 32 vCPUs (AMD EPYC 9755).", "r²SCAN relaxation of the perfect supercell, and band edges in the primitive cell, in our DFT code (190 atoms): 12 s on 32 vCPUs (AMD EPYC)."]}